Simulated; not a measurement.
{"formula": "ZnCO3", "space_group": "R-3c", "property": "point defect", "of": {"defect": "In on Zn's site"}, "method": {"name": "DD-RSH-CAM supercell at one k-point, with the atoms held where r²SCAN left them after a search in PBEsol, and corrected for its size", "program": "VASP 6.6.1, with our DFT code for the band gap and the permittivities, and pydefect 0.10.1 for the correction", "known_error": "Seventeen donors' levels were 0.19 eV from measured ones on average, but the six deeper than 0.1 eV were 0.4 off and the worst 1.7."}, "notes": ["Charges from +1 to −1 were calculated, in a supercell of 110 atoms whose images lie 10.3 Å apart. There, at one mean-value k-point, away from Γ, VASP relaxed ten defect structures with PBEsol, and then, with r²SCAN, the best at each charge that the defect held. A relaxation stops, often at its first step in the second functional, once it is predicted to gain under 4 meV more in the first or 8 meV in the second, and that gain is counted. One that runs out of steps may have up to 50 meV left. The size correction (after Kumagai and Oba) uses a static permittivity of 8.9 to 10.1 by axis.", "Only the nearest neighbours are listed, so longer bonds may be left out.", "In our tests on nine oxides of Zn, Cd or main-group metals, DD-RSH-CAM's gap was always wider than the measured one, by 0.7 eV on average. So this gap may be too wide, and levels may lie nearer one edge or both than is given.", "The remaining notes are on the crystal's structure and ground state.", "The gap in r²SCAN is typically 20 to 30% too narrow, by our tests."], "caution": "Some of these results are doubtful; see the notes after them.", "values": {"host_band_gap_eV": 8.2, "stable_charges": null, "transition_levels": [{"charges": "+1/-1", "above_valence_band_eV": null, "below_conduction_band_eV": null}]}, "structure": {"cell": {"a": 4.65, "c": 14.959}, "sites": [["Zn", "6b", 0, 0, 0], ["C", "6a", 0, 0, 0.25], ["O", "18e", 0.2763, 0, 0.25]], "relaxed_in": "r²SCAN", "starting_structure": "a measured one from the Crystallography Open Database"}, "ground_state": {"method": "r²SCAN", "program": "our DFT code", "energy_above_hull_meV_per_atom": 0, "magnetic_order": "none"}, "notes_on_the_results": {"notes": ["VASP then ran DD-RSH-CAM on three of the defect's structures and on the perfect cell, with the atoms held. Those are the states that were stable in r²SCAN or might become so, and the hybrid hasn't tested any other charge. The valence-band top is the perfect cell's highest level, moved by r²SCAN's step from its k-point to the true top, and the gap of 8.2 eV is DD-RSH-CAM's by our DFT code. DD-RSH-CAM's share of exact exchange falls from 100% at short range to 31% at long range, which is the inverse of the crystal's electronic permittivity, and is half way between at 0.3 Å.", "The study in r²SCAN has these doubts. At a charge of −1, but for the move of the conduction-band bottom to HSE06's, electrons are bound hardly more deeply than in the perfect crystal, if at all, and may lie on the host. So that charge isn't counted. Whether a charge more negative than +1 is stable isn't known, since that turns on an energy that this method can't give. The hybrid ran only on its structures, so a level beside a charge of −1 isn't settled here either.", "As the Fermi level rises through the gap, the defect's charge seems to go from +1 to −1. (+1/−1) isn't settled, and came out 6.30 eV above the valence-band top and 1.90 eV below the conduction-band bottom. It takes more than one electron at once (negative U), and there the charge 0 lies 0.19 eV higher.", "Counting from the valence-band top, the study from r²SCAN's energies, in HSE06's gap of 5.8 eV, has (+1/−1) at 4.66 eV. That puts (+1/−1) 1.16 eV below HSE06's conduction-band bottom. Not all of that study's levels are settled.", "At a charge of +1, it has 6 O at 2.15 Å, where Zn had 6 O at 2.11 Å. At a charge of −1, it has 6 O at 2.46 Å, where Zn had 6 O at 2.11 Å.", "The remaining notes are on the crystal's structure and ground state.", "Learned potentials relaxed some other structures of this formula and put them higher, and DFT didn't calculate them, so one may still be lower."]}, "run_times": {"this_property": ["Our DFT code, r²SCAN DFPT permittivity and Born charges with their ground state (10 atoms, 100 k-points, further k-points of its own for the field's response): 10 s on 4 vCPUs (AMD EPYC).", "Our DFT code, RPA@r²SCAN dielectric matrix at one q-point with its ground state (10 atoms, 9 k-points, 838 empty bands, 150 eV screening cutoff): 10 s on 4 vCPUs (AMD EPYC).", "Our DFT code, DD-RSH-CAM single point (10 atoms, 4×4×4 k-mesh): 12 s on 16 vCPUs (AMD EPYC).", "Our DFT code, DD-RSH-CAM's screened stand-in single point with band energies (10 atoms, 4×4×4 k-mesh, bands at 2 k-points): 19 s on 16 vCPUs (AMD EPYC).", "Our DFT code, r²SCAN single point (10 atoms, 100 k-points): 6 s on 4 vCPUs (AMD EPYC).", "Our DFT code, HSE06 single point with band energies (10 atoms, 4×4×4 k-mesh, bands at 2 k-points): 12 s on 16 vCPUs (AMD EPYC).", "Our DFT code, r²SCAN single point with band energies (10 atoms, 200 k-points, bands at 4 k-points): 6 s on 4 vCPUs (AMD EPYC).", "Our DFT code, r²SCAN DFPT Γ-point phonons, permittivity and Born charges with their ground state (10 atoms, 100 k-points, further k-points of its own for the field's response): 12 s on 16 vCPUs (AMD EPYC).", "pydefect, finite-size charge corrections, 11 runs: 2 to 4 s each on 4 vCPUs, summing to 27 s.", "Its runs, timed or not, include those on the perfect crystal, and the semilocal search for the defect's structures."]}}